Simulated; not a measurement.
{"formula": "TaVO4", "space_group": "P2/c", "property": "Bader charges", "method": {"name": "r²SCAN+U (U = 1 eV on V), with Bader's analysis of the density", "program": "our DFT code", "known_error": "In our tests on over 100 crystals, our DFT code's and VASP's mean charges of an element differed by 0.01 e in the median, and by about 0.3 e at most, in perchlorates, where our DFT code's match a calculation with all the electrons."}, "notes": ["A Bader charge is not an oxidation state: in a salt it's usually smaller, and in an alloy it also counts how the atoms share the space.", "Our own script averages the atoms' charges, and gives any maximum of the density on a bond between two like atoms of a non-metal or metalloid to those atoms.", "The values leave out spin–orbit coupling.", "The remaining notes are on the crystal's structure and ground state.", "In our tests on oxides, the gap in r²SCAN with a U missed measured ones by 0.5 eV on average, and was about as often too wide as too narrow.", "r²SCAN+U can choose the wrong magnetic order, or give one to a crystal that really has none."], "values": {"mean_charges_e": {"Ta": 3.02, "V": 2.01, "O": -1.26}, "mean_basin_volumes_Å3": {"Ta": 9.1, "V": 8.0, "O": 12.2}}, "structure": {"cell": {"a": 4.642, "b": 5.591, "c": 5.062, "beta": 91.29}, "sites": [["Ta", "2e", 0, 0.1758, 0.25], ["V", "2f", 0.5, 0.6532, 0.25], ["O", "4g", 0.224, 0.1158, 0.5813], ["O", "4g", 0.2688, 0.3832, 0.091]], "relaxed_in": "r²SCAN+U (U = 1 eV on V)", "starting_structure": "a calculated one from the Alexandria database"}, "ground_state": {"method": "r²SCAN+U", "program": "our DFT code", "energy_above_hull_meV_per_atom": 0, "magnetic_order": "antiferromagnetic"}, "run_times": {"this_property": ["Our DFT code, r²SCAN+U single point with Bader charges (24 atoms, 150 k-points, spin-polarised): 44 s on 16 vCPUs (AMD EPYC)."]}}